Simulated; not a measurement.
{"formula": "C10H17NO5S", "space_group": "P-1", "property": "band gap", "method": {"name": "HSE06, without phonons or spin–orbit coupling, but for the values that name the coupling", "program": "dft", "known_error": "In our tests on crystals of molecules or rare-gas atoms, HSE06's gap was 2 to 4.6 eV narrower than our G₀W₀'s and 3.8 narrower than one measured band gap, though 0.3 above one edge of absorption."}, "notes": ["Coordinates of k are in the reciprocal axes of the conventional cell."], "structure": {"cell": {"a": 7.513, "b": 8.604, "c": 9.879, "alpha": 76.01, "beta": 77.97, "gamma": 69.75}, "sites": [["C", "2i", -0.0008, 0.1143, 0.26], ["C", "2i", 0.1127, 0.7686, 0.8571], ["C", "2i", 0.1714, 0.9762, 0.2055], ["C", "2i", 0.2356, 0.739, 0.4291], ["C", "2i", 0.297, 0.8735, 0.3177], ["C", "2i", 0.3333, 0.4041, 0.1267], ["C", "2i", 0.3621, 0.4631, 0.2477], ["C", "2i", 0.401, 0.967, 0.3688], ["C", "2i", 0.4022, 0.6897, 0.3185], ["C", "2i", 0.4247, 0.0047, 0.7296], ["H", "2i", 0.0221, 0.7043, 0.9344], ["H", "2i", 0.0449, 0.1904, 0.3117], ["H", "2i", 0.0918, 0.9459, 0.6585], ["H", "2i", 0.1085, 0.7119, 0.4194], ["H", "2i", 0.1205, 0.8935, 0.1655], ["H", "2i", 0.1625, 0.8381, 0.9128], ["H", "2i", 0.2371, 0.6723, 0.8157], ["H", "2i", 0.2439, 0.5066, 0.0581], ["H", "2i", 0.2566, 0.0329, 0.1156], ["H", "2i", 0.2645, 0.7214, 0.5355], ["H", "2i", 0.2681, 0.3041, 0.1649], ["H", "2i", 0.3018, 0.0899, 0.387], ["H", "2i", 0.3938, 0.4107, 0.5411], ["H", "2i", 0.3915, 0.8995, 0.7097], ["H", "2i", 0.4472, 0.8992, 0.4705], ["H", "2i", 0.4403, 0.9827, 0.8408], ["H", "2i", 0.4716, 0.3548, 0.0642], ["O", "2i", 0.0583, 0.4311, 0.7049], ["O", "2i", 0.2518, 0.1468, 0.703], ["O", "2i", 0.2751, 0.2813, 0.8881], ["O", "2i", 0.3712, 0.6218, 0.211], ["O", "2i", 0.3815, 0.3785, 0.3648], ["N", "2i", 0.4072, 0.3856, 0.6462], ["S", "2i", 0.2364, 0.318, 0.7459]], "relaxed_in": "r²SCAN+rVV10", "starting_structure": "a measured one from the Crystallography Open Database"}, "values": {"band_gap_eV": 6.27, "gap_type": "indirect, but nearly direct", "valence_top_at": "zone-boundary point k = (0, 0.5, 0.5)", "conduction_bottom_at": "zone-boundary point k = (0, 0, 0.5)", "least_direct_gap_eV": 6.29, "least_direct_gap_at": "zone-boundary point k = (0, 0.5, 0.5)", "band_gap_with_spin_orbit_eV": 6.27}, "ground_state": {"method": "r²SCAN+rVV10", "program": "dft", "energy_above_hull_meV_per_atom": 204, "band_gap_eV": 5.06, "magnetic_order": "none"}, "notes_on_the_results": {"notes": ["Spin–orbit coupling doesn't change the gap in r²SCAN on this structure, and so is taken not to change HSE06's.", "The remaining notes are on the crystal's structure and ground state.", "Its volume ends 6% smaller than in the measured structure from which it began. The calculation leaves out thermal and zero-point expansion."]}, "run_times": {"this_property": ["HSE06 single point with band energies (68 atoms, 12 k-points, bands at 7 k-points): 28 s on 16 vCPUs (AMD EPYC).", "r²SCAN single point, 2 runs (68 atoms): 8 s (18 k-points) and 45 s (80 k-points) on 16 vCPUs.", "r²SCAN single point with band energies, 3 runs (68 atoms, 18 k-points): from 10 s (bands at 15 k-points) to 25 s (bands at 93 k-points) on 16 vCPUs (AMD EPYC), summing to 53 s.", "r²SCAN+SOC single point with band energies (68 atoms, 18 k-points, with a search for the band edges over many further k-points): 33 s on 16 vCPUs (AMD EPYC).", "Together these used 45 vCPU-minutes.", "Of these, the runs added for a study of the band edges with spin–orbit coupling (methods run: r²SCAN, r²SCAN+SOC) used 37 vCPU-minutes.", "A calculation may also rest on runs that weren't added for it."]}}